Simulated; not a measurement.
{"formula": "KPb2(CO3)2F", "space_group": "P6_3/mmc", "property": "large polarons", "method": {"name": "r²SCAN+rVV10, by Fröhlich's model and Feynman's solution of it, from the band masses, the Born charges and the vibrations at Γ, with the response to a field in r²SCAN", "program": "dft", "known_error": "In our tests on six simple semiconductors and halides, the electrons' coupling lay within 20% of the value that follows from measurements in five (listed by Devreese, arXiv:cond-mat/0004497) and was half of it in CuCl (whose measured phonon we took from memory), and holes, edges of d or f bands and compounds of Pb, Bi or Po weren't tested."}, "notes": ["Spin–orbit coupling is left out. Where an edge is made of the levels of Pb, other than s levels, it can change that carrier's mass severalfold, and the other values change with the mass.", "Masses are in electron masses, at the polar phonons' energy from each band edge, and α is the Fröhlich coupling. The model leaves out short-range forces, which can trap a carrier whatever its α.", "Here k is in the reciprocal vectors of the cell that is given.", "The remaining notes are on the crystal's structure and ground state.", "The gap in r²SCAN+rVV10 is typically 20 to 30% too narrow, by our tests.", "With spin–orbit coupling a gap in r²SCAN+rVV10 is usually too narrow, so it needn't be nearer the real one than the gap without."], "values": {"electron_frohlich_coupling": 3.7, "electron_polaron_binding_meV": 143, "electron_polaron_mass_m_e": 1.4, "hole_frohlich_coupling": 5.37, "hole_polaron_binding_meV": 211, "hole_polaron_mass_m_e": null, "mean_longitudinal_polar_phonon_meV": 36}, "structure": {"cell": {"a": 5.272, "c": 13.755}, "sites": [["K", "2c", "1/3", "2/3", 0.25], ["Pb", "4f", "1/3", "2/3", 0.5803], ["C", "4e", 0, 0, 0.1057], ["O", "12k", 0.141, 0.282, 0.1052], ["F", "2d", "1/3", "2/3", 0.75]], "relaxed_in": "r²SCAN+rVV10", "starting_structure": "a measured one from the Crystallography Open Database"}, "ground_state": {"method": "r²SCAN+rVV10", "program": "dft", "energy_above_hull_meV_per_atom": 0, "magnetic_order": "none"}, "notes_on_the_results": {"notes": ["ε∞ is 3.60 and ε₀ is 30.5, and 1/ε∞ − 1/ε₀, as a mean over directions, is 0.241. The longitudinal polar modes that screen most lie between 21 and 86 meV. One mean stands for them only roughly.", "Electrons, at Γ: the conductivity mass is 0.56, and α uses ⟨√m⟩² = 0.58. Summed over the polar modes, α is 3.70, and with a mean phonon of 37 meV the length √(ħ/2mω) is 13.4 Å. The polaron is bound by 143 meV, and its mass is 1.4.", "Holes, at a point near k = (0.43, 0.14, 0): the conductivity mass is 0.90, and α uses ⟨√m⟩² = 1.2. Summed over the polar modes, α is 5.37, and with a mean phonon of 36 meV the length √(ħ/2mω) is 9.3 Å. The polaron is bound by 211 meV, and its mass is 16. With the band's anisotropy, the coupling is taken to add to the polaron's mass as α = 7.29 would in a round band. By direction and band, the masses run from about 0.38 to 3.8 or more, so one mass stands for them only roughly. The polaron's mass counts as no value, since at so strong a coupling it rises steeply with any error in α, and the carrier may trap itself. Another valley at Γ, 0.13 eV further from the gap, is left out."]}, "run_times": {"this_property": ["r²SCAN+rVV10 finite-difference Γ-point phonons with their ground state (24 atoms, 50 k-points): 67 s on 16 vCPUs (AMD EPYC).", "r²SCAN DFPT permittivity and Born charges with their ground state (24 atoms, 50 k-points, further k-points of its own for the field's response): 15 s on 16 vCPUs (AMD EPYC).", "r²SCAN+rVV10 single point with band energies, 2 runs (24 atoms, 50 k-points): 14 s (bands at 42 k-points) and 19 s (bands at 99 k-points) on 16 vCPUs (AMD EPYC).", "r²SCAN+rVV10 single point with band energies, 3 runs (24 atoms, 50 k-points): from 9 s to 12 s (both of those: bands at 3 k-points) on 4 vCPUs (AMD EPYC), summing to 32 s.", "Together these used 33 vCPU-minutes."]}}